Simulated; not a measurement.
{"formula": "BaPtAs", "space_group": "P2_13", "property": "vacancy", "of": {"defect": "Pt vacancy", "charge": 0}, "method": {"name": "r²SCAN+rVV10 supercell, relaxed in a fixed cell", "program": "dft", "known_error": "In 25 pure metals the vacancy's energy was 0.3 eV from the measured one on average and up to 1.1 eV off; no alloy or metallic compound was checked, and of magnetic compounds only two oxides, whose O vacancies were 0.3 and 0.9 eV too high."}, "notes": ["It is in a supercell of 48 atoms that repeats every 11.7 Å.", "In the compound the chemical potential of Pt is at most its element's, and wherever it is lower, the vacancy costs less by as much.", "The values leave out spin–orbit coupling."], "caution": "The crystal's structure or ground state is in some doubt; see the notes after the results.", "structure": {"cell": {"a": 6.728}, "sites": [["Ba", "4a", 0.1132, 0.1132, 0.1132], ["Pt", "4a", 0.4034, 0.4034, 0.4034], ["As", "4a", 0.8287, 0.8287, 0.8287]], "relaxed_in": "r²SCAN+rVV10", "starting_structure": "a calculated one from the Materials Project"}, "values": {"formation_energy_with_its_atom_put_in_its_element_eV": 1.47, "the_same_with_no_atom_moved_eV": 1.51, "element_as": "fcc Pt (space group Fm-3m)", "change_of_net_moment_muB": 0.0}, "ground_state": {"method": "r²SCAN+rVV10", "program": "dft", "energy_above_hull_meV_per_atom": 0, "magnetic_order": "none"}, "notes_on_the_results": {"notes": ["Relaxing moves the nearest atoms: 3 As by 0.02 Å inwards.", "A learned potential (PET-OMat) gave DFT its first guess, and found no other low minimum by pushing the atoms around this vacancy.", "The remaining notes are on the crystal's structure and ground state.", "Only estimates put some other structures of this formula higher, so one may still be lower. They rest partly on a stored DFT result in the DFT code's r²SCAN, shifted by a fit to the scale of the DFT code's r²SCAN+rVV10, and partly on a structure that a learned potential relaxed, and DFT didn't."]}, "run_times": {"this_property": ["The learned potential PET-OMat, relaxations of a supercell with a vacancy (47 atoms, 1 defect position): 27 s on 16 vCPUs (Intel Xeon).", "r²SCAN+rVV10 relaxation in a fixed cell, 2 runs (3×3×3 k-mesh): 40 s (48 atoms, 4 steps) and 66 s (47 atoms, 5 steps) on 16 vCPUs (AMD EPYC).", "r²SCAN+rVV10 single point, 5 runs: from 12 s (12 atoms, 500 k-points) to 92 s (47 atoms, 5×5×5 k-mesh) on 16 vCPUs (AMD EPYC), summing to 4.2 min.", "r²SCAN+rVV10 single point (12 atoms, 108 k-points): 15 s on 4 vCPUs (AMD EPYC).", "Together these used 1.7 vCPU-hours.", "Its runs, timed or not, include those on the perfect crystal, but not any shared ones behind its element's energy."]}}